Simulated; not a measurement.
{"formula": "CdGeAs2", "space_group": "I-42d", "property": "relaxed structure and ground state", "method": {"name": "r²SCAN", "program": "VASP 6.6.1", "in_general": "The crystal is relaxed with density functional theory in VASP, a plane-wave PAW code, using r²SCAN, a meta-GGA functional, with spin. DFT starts from a learned potential's guess (PET-MAD or PET-OMat) where that lies near the starting structure, and from the starting structure too where the guess goes far. A few collinear magnetic orders are tried wherever a moment survives, and the relaxation keeps the starting symmetry unless such an order lowers it. All this is at 0 K, for perfectly ordered crystals, without zero-point energy, spin–orbit coupling, a Hubbard U or long-range dispersion forces. VASP gives the energies, forces and stresses, and our own optimiser moves the atoms and the cell, with the stress corrected for the finite cutoff."}, "structure": {"cell": {"a": 5.98, "c": 11.31}, "sites": [["Cd", "4a", 0, 0, 0], ["Ge", "4b", 0, 0, 0.5], ["As", "8d", 0.2781, 0.25, 0.125]], "relaxed_in": "r²SCAN", "starting_structure": "a calculated one from the Materials Project", "before_relaxation": {"space_group": "I-42d", "cell": {"a": 5.978, "c": 11.329}, "sites": [["Cd", "4a", 0, 0, 0], ["Ge", "4b", 0, 0, 0.5], ["As", "8d", 0.2788, 0.25, 0.125]]}}, "values": {"volume_Å3_per_atom": 25.27, "density_g_per_cm3": 5.5, "formation_energy_eV_per_atom": -0.153, "cohesive_energy_eV_per_atom": 2.82, "band_gap_eV": 0.07, "least_direct_gap_eV": 0.07, "magnetic_order": "none"}, "notes_on_the_results": {"notes": ["Relaxed CdGeAs₂: space group I-42d, 8 atoms in the primitive cell, 25.27 Å³ per atom, 5.50 g/cm³", "Neighbours: Cd has 4 As at 2.65 Å [CdAs₄ tetrahedron, angles 107 to 115°]. Ge has 4 As at 2.45 Å [GeAs₄ tetrahedron]. As has 2 Ge at 2.45 Å and 2 Cd at 2.65 Å.", "Formation energy: −0.153 eV per atom, from hcp Cd (space group P6_3/mmc), Ge (space group Fd-3m) and black As (space group Cmce, not its usual form).", "Magnetism: no moments survive from a start with parallel spins.", "Band gap (r²SCAN): 0.07 eV, direct, at Γ."]}, "run_times": {"this_calculation": ["VASP, r²SCAN single point, 2 runs (8 atoms): 90 s (3×3×3 k-mesh, spin-polarised, light settings) and 3.0 min (245 k-points) on 4 vCPUs (Intel Xeon).", "The learned potential PET-OMat, finite-difference Hessian to precondition DFT's relaxation (8 atoms): 12 s on 4 vCPUs (AMD EPYC).", "VASP, r²SCAN relaxation (8 atoms, 5×5×5 k-mesh, 3 steps): 2.5 min on 16 vCPUs (AMD EPYC).", "VASP, r²SCAN single point with band energies (8 atoms, 245 k-points, bands at 79 k-points): 3.1 min on 16 vCPUs (AMD EPYC).", "Together these used 1.8 vCPU-hours."]}}